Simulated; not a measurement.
{"formula": "C21H14ClFO2", "space_group": "P-1", "property": "refractive index and optical absorption", "method": {"name": "r²SCAN+rVV10 by independent particles, moved to HSE06's gap, without excitons, local fields, phonons or spin–orbit coupling", "program": "dft", "known_error": "In our tests on three crystals of molecules or rare-gas atoms the refractive index was 6 to 9% too high, partly because their relaxed cells are denser than the measured ones."}, "notes": ["Local fields, which are strong in a molecule or a molecular ion, would lower the index most along its bonds, and can halve the birefringence, though they hardly changed a carbonate's.", "The onsets rest on HSE06's gap, which is too narrow in such crystals, and leave out excitons, which lower a real edge and so take back much of that error, or reverse it. In our two tests, that gap lay 0.3 and 0.4 eV above the measured edge of absorption.", "Coordinates of k are in the reciprocal axes of the conventional cell.", "The remaining notes are on the crystal's structure and ground state.", "In a crystal of molecules, the gap in r²SCAN+rVV10 was typically 35 to 45% narrower than by G₀W₀ in our tests."], "structure": {"cell": {"a": 8.776, "b": 9.519, "c": 11.296, "alpha": 101.63, "beta": 103.09, "gamma": 113.5}, "sites": [["C", "2i", -0.0095, 0.061, 0.1819], ["C", "2i", 0.0095, 0.6418, 0.6126], ["C", "2i", 0.0164, 0.1606, 0.1068], ["C", "2i", 0.0421, 0.4941, 0.7597], ["C", "2i", 0.1022, 0.3682, 0.9335], ["C", "2i", 0.1155, 0.6132, 0.705], ["C", "2i", 0.142, 0.5961, 0.2804], ["C", "2i", 0.1353, 0.0559, 0.2572], ["C", "2i", 0.173, 0.4512, 0.4268], ["C", "2i", 0.1665, 0.4681, 0.855], ["C", "2i", 0.1859, 0.2551, 0.106], ["C", "2i", 0.2202, 0.3528, 0.0231], ["C", "2i", 0.2503, 0.5699, 0.3743], ["C", "2i", 0.3059, 0.1514, 0.2613], ["C", "2i", 0.3307, 0.2505, 0.1859], ["C", "2i", 0.3355, 0.1021, 0.6391], ["C", "2i", 0.3879, 0.9849, 0.6039], ["C", "2i", 0.3989, 0.2006, 0.7667], ["C", "2i", 0.4366, 0.9415, 0.1735], ["C", "2i", 0.4894, 0.8235, 0.1399], ["C", "2i", 0.4956, 0.0343, 0.3022], ["H", "2i", 0.0381, 0.6913, 0.0819], ["H", "2i", 0.0664, 0.7336, 0.5702], ["H", "2i", 0.0965, 0.835, 0.9522], ["H", "2i", 0.1396, 1.0129, 0.8166], ["H", "2i", 0.2041, 0.6897, 0.2409], ["H", "2i", 0.258, 0.6826, 0.7358], ["H", "2i", 0.2453, 0.1168, 0.5657], ["H", "2i", 0.3585, 0.4183, 0.0323], ["H", "2i", 0.3413, 0.9092, 0.5048], ["H", "2i", 0.3925, 0.6418, 0.4075], ["H", "2i", 0.352, 0.9622, 0.1007], ["H", "2i", 0.3603, 0.2942, 0.7935], ["H", "2i", 0.4634, 0.3241, 0.188], ["H", "2i", 0.4429, 0.7499, 0.04], ["O", "2i", 0.3252, 0.5327, 0.8675], ["O", "2i", 0.4474, 0.1512, 0.3444], ["Cl", "2i", 0.3046, 0.4191, 0.5462], ["F", "2i", 0.1119, 0.9575, 0.3289]], "relaxed_in": "r²SCAN+rVV10", "starting_structure": "a measured one from the Crystallography Open Database"}, "values": {"refractive_index_at_long_wavelengths": 1.87, "electronic_permittivity": 3.51, "refractive_index_at_589_nm": 1.99, "refractive_index_at_589_nm_by_polarisation": {"at 48° from b": 1.65, "at 34° from a": 1.87, "at 41° from c": 2.36}, "birefringence_at_long_wavelengths": 0.532, "birefringence_at_589_nm": 0.71, "abbe_number": 8.1, "onset_of_direct_absorption_at_1_per_μm_eV": 3.17, "onset_above_band_gap_eV": 0.0, "onset_of_direct_absorption_at_10_per_μm_eV": 3.22, "direct_absorption_at_589_nm_per_μm": 0, "efficiency_of_an_ideal_solar_cell_0.5_μm_thick_by_direct_absorption_percent": 3.0}, "ground_state": {"method": "r²SCAN+rVV10", "program": "dft", "energy_above_hull_meV_per_atom": 249, "magnetic_order": "none"}, "notes_on_the_results": {"notes": ["Every transition is moved up by 0.71 eV, which makes the least direct gap 3.17 eV, as in HSE06. That is also its band gap.", "The transition across r²SCAN+rVV10's least direct gap, at the zone-boundary point k = (0.5, 0, −0.5), is weak: its Kane energy 2|p|²/m is 0.49 eV, as a mean over polarisations. The first transition at that point whose mean Kane energy is 1 eV or more lies 0.40 eV higher. But absorption is strong just above that gap, so the transition across the least direct gap doesn't describe the edge.", "Some polarisation reaches 1 per μm at 3.17 eV, and at 3.99 eV all of them do, a spread of 0.83 eV. The first polarisation lies at 38° from c and the last at 48° from c, 85° apart.", "Up to 10 eV, the mean ε₂, smoothed by 0.1 eV, has peaks of 5.3 at 3.4 eV and 5.0 at 5.8 eV.", "Sunlight (AM1.5G) offers 1.2 mA/cm² above the band gap of 3.17 eV, of which a film 500 nm thick on a mirror, with no reflection at its front, absorbs 1.1. With only the radiative loss of a perfect absorber with that gap, a film's efficiency would be 3.0%.", "The remaining notes are on the crystal's structure and ground state.", "Its volume ends 8% smaller than in the measured structure from which it began. The calculation leaves out thermal and zero-point expansion."]}, "run_times": {"this_property": ["HSE06 single point with band energies (78 atoms, 12 k-points, bands at 6 k-points): 42 s on 32 vCPUs (Intel Xeon).", "r²SCAN+rVV10 single point with independent-particle optics (78 atoms, 36 k-points, 315 bands, k·p interpolation between the k-points): 3.8 min on 16 vCPUs (Intel Xeon).", "r²SCAN+rVV10 single point with independent-particle optics (78 atoms, 36 k-points, 1 k-point for the optics, 101 empty bands): 74 s on 16 vCPUs (Intel Xeon).", "Together these used 1.7 vCPU-hours."]}}